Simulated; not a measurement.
{"formula": "Mn3Co2RhAs3", "space_group": "Amm2", "property": "magnetocrystalline anisotropy and orbital moments", "method": {"name": "r²SCAN with spin–orbit coupling, in the projected form, by second variation, summed by tetrahedra, without the spins' canting", "program": "dft", "known_error": "On 20 ferromagnetic metals in our tests, given their measured structures and orders, it had the measured easy direction for 16 and the anisotropy constant within a factor of two for 10, but another order can reverse its sign. r²SCAN has no unique form for spins that can tilt. On 60 random magnets with small cells, in the DFT code but with smearing, older PAW data and coarser k-meshes, the spin–orbit part in its multicollinear form, which we trust less, differed from the projected form's by a median of 21%, and had the other sign for 6."}, "notes": ["The anisotropy field is 2K/M, the magnetic hardness is √(K/μ₀M²), and the bound on the energy product is for a coercivity as large as that field.", "The anisotropy is for 0 K, and includes the dipolar energy. We haven't tested the orbital moments against measurements.", "The remaining notes are on the crystal's structure and ground state.", "r²SCAN puts the magnetic metals Cr, Fe and Co too low in energy beside many of their compounds, so one that has been made can seem unstable, most of all where that element is among its competing phases.", "r²SCAN can give a metal moments that are too large, or that the real one lacks, and can choose the wrong order.", "r²SCAN's large moments on Mn made several metals' volumes over 5% too large in our tests."], "structure": {"cell": {"a": 3.645, "b": 10.77, "c": 6.345}, "sites": [["Mn", "2a", 0, 0, 0], ["Mn", "4d", 0, 0.2023, 0.3784], ["Co", "4e", 0.5, 0.1296, 0.7181], ["Rh", "2b", 0.5, 0, 0.3315], ["As", "2a", 0, 0, 0.6096], ["As", "4e", 0.5, 0.1713, 0.0775]], "relaxed_in": "r²SCAN", "starting_structure": "a calculated one from the Materials Project"}, "values": {"anisotropy_constant_MJ_per_m3": 0.29, "anisotropy_energy_meV_per_magnetic_atom": 0.046, "easy_axis": "a", "hard_axis": "c", "direction_is_clear_of_the_k_point_error": true, "anisotropy_field_T": 0.81, "magnetic_hardness_parameter": 0.67, "bound_on_the_energy_product_kJ_per_m3": 166, "spin_magnetisation_T": 0.91, "orbital_moments_μB": {"spins along a": {"Mn1": 0.018, "Mn2": 0.016, "Co": 0.037, "As2": 0.004}, "spins along b": {"Mn1": 0.014, "Mn2": 0.017, "Co": 0.044, "As2": 0.004}}}, "ground_state": {"method": "r²SCAN", "program": "dft", "energy_above_hull_meV_per_atom": 32, "magnetic_order": "ferrimagnetic"}, "notes_on_the_results": {"notes": ["In the calculated order, spins are opposed in all of the Co–Mn2 pairs at 2.76 Å and in none of the Co–Co pairs at 2.79 Å. An element's sites are numbered as they come in the structure. The real crystal's pattern can be another.", "Spin–orbit coupling is added to the collinear state by second variation. In r²SCAN the spin moments within atomic spheres are Mn1 3.67, Mn2 3.81, Co −0.77, As1 −0.05, As2 −0.07 μB. The magnetic atoms are taken to be those of Mn1, Mn2 and Co.", "The easiest direction is a. Spins along b cost 0.046 meV per magnetic atom more, and along c, the hardest, 0.069. The barrier between the first two is K = 0.294 MJ/m³, to within about 0.037 from the k-points and how they are summed.", "In meV per magnetic atom, the energy along b less that along a is made of +0.059 from spin–orbit coupling in second variation with smearing, +0.001 from removing the smearing and −0.014 from the dipolar fields between the atoms (without a sample's shape). Half the change in each element's spin–orbit energy is Mn +0.003, Co +0.025, Rh +0.067, As −0.038. That splits what two elements cause together equally between them, and would add up to the first part if second order were exact.", "Orbital moments are means over a site's atoms, projected on orthogonalised (Löwdin) atomic orbitals, in second variation, and positive where parallel to the atom's spin.", "The dipolar part is summed over the spin density of the run without spin–orbit coupling. It leaves out each atom's field on itself, taking an atom to be all the points that lie nearest to it.", "In its projected form, r²SCAN sees the spin density only along the direction that is being tested, so a tilt of the spins away from that direction has no exchange field. Symmetry lets the spins cant when they lie along some of these directions. The projected form leaves out the energy of that canting, which can exceed the whole anisotropy, and reverse its sign.", "The finest k-mesh has 8,748 points. The directions' energies are summed on it by tetrahedra, which have no smearing but converge more slowly with the k-mesh. The density, the spin and orbital moments and the elements' shares have a Gaussian smearing of 0.1 eV. The PAW data and the cutoff, of 561 eV, are the defaults of the DFT code."]}, "run_times": {"this_property": ["r²SCAN single point (9 atoms, 324 k-points, spin-polarised): 64 s on 4 vCPUs (Intel Xeon).", "NumPy and SciPy, dipolar sum over the spin density: 8 s on 4 vCPUs (Intel Xeon).", "r²SCAN single point with force-theorem magnetic anisotropy, continued from the converged state, 2 runs (9 atoms, 324 k-points, spin-polarised): 7.6 min (2,592-point k-mesh for the non-self-consistent bands) and 20 min (8,748-point k-mesh for the non-self-consistent bands) on 4 vCPUs (Intel Xeon).", "Together these used 1.9 vCPU-hours."]}}